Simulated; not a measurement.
{"formula": "Mo2Fe", "space_group": "I4/mcm", "property": "altermagnetism and spin splitting", "method": {"name": "r²SCAN", "program": "dft", "known_error": "Its classing of a given order agreed with a second analysis for all 137 antiferromagnets in our tests, so it is as sure as the calculated order and structure."}, "notes": ["The remaining notes are on the crystal's structure and ground state.", "r²SCAN puts the magnetic metals Cr, Fe and Co too low in energy beside many of their compounds, so one that has been made can seem unstable, most of all where that element is among its competing phases.", "r²SCAN can give a metal moments that are too large, or that the real one lacks, and can choose the wrong order."], "caution": "The crystal's structure or ground state is in some doubt; see the notes after the results.", "values": {"is_altermagnet": false, "largest_spin_moment_within_a_sphere_μB": 1.48}, "structure": {"cell": {"a": 5.898, "c": 4.866}, "sites": [["Mo", "8h", 0.1573, 0.6573, 0], ["Fe", "4a", 0, 0, 0.25]], "relaxed_in": "r²SCAN", "starting_structure": "a calculated one from the Alexandria database"}, "ground_state": {"method": "r²SCAN", "program": "dft", "energy_above_hull_meV_per_atom": 265, "magnetic_order": "antiferromagnetic"}, "notes_on_the_results": {"notes": ["In the calculated order, spins are opposed in all of the Fe–Fe pairs at 2.43 Å. The real crystal's pattern can be another.", "It isn't an altermagnet, since a translation takes one spin's atoms to the other's, which makes the two spins' bands the same at every k-point. None of the orders that were searched is one.", "The remaining notes are on the crystal's structure and ground state.", "Another structure of this formula, one built by analogy with a form of Mo₂Ru, in space group P4_2/mnm, lies 170 meV per atom below the crystal."]}}